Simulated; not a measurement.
{"formula": "Ce2Hf2O5Se2", "space_group": "I4/mmm", "property": "magnetic ground state among collinear orders", "method": {"name": "r²SCAN", "program": "dft", "known_error": "On compounds of Ce, Yb and the actinides in our tests, it told rightly whether a magnet has a net moment or is an antiferromagnet in 29 of 41, and gave moments to 30 of 43 that have no magnetic order. Its competing phases and elements may have used any of our builds. Put on one zero, their energies agreed within 0.13 meV per atom in nine of ten, but about one magnetic run in fifty ended in another state."}, "notes": ["The moments are spins alone, and a site's is that within a sphere whose radius is about 0.4 of its atom's shortest bond.", "The values with spin–orbit coupling rest on a further run, with no atom moved and the spins started along c. All the others leave it out. A small change in Ce's spin doesn't show that the coupling matters little.", "r²SCAN leaves the 4f electron of trivalent Ce at the Fermi level, which can make an insulator a metal. A partly filled 4f shell has several states in r²SCAN, and a calculation can end in one that is up to 0.1 eV per atom above the lowest.", "Beside the open 4f shell of trivalent Ce, Eu or Yb, the gap in r²SCAN usually opens at the 4f levels, and was 4 to 8 times too narrow in our tests on five oxides.", "The moment on Ce is the spin alone, without the orbital moment, which opposes the spin and is usually larger."], "caution": "Some of these results are doubtful; see the notes after them.", "structure": {"cell": {"a": 4.033, "c": 24.736}, "sites": [["Ce", "4e", 0, 0, 0.3354], ["Hf", "4e", 0, 0, 0.0782], ["O", "2a", 0, 0, 0], ["O", "8g", 0, 0.5, 0.0992], ["Se", "4e", 0, 0, 0.2042]], "relaxed_in": "r²SCAN", "starting_structure": "a calculated one from the Alexandria database"}, "values": {"magnetic_order": "ferromagnetic", "kind_of_order_is_decided_in_this_method": false, "net_moment_μB_per_formula_unit": 2.0, "magnetisation_T": 0.12, "site_moments_μB": {"Ce": 0.96}, "with_spin_orbit": {"sizes_of_spin_moments_μB": {"Ce": 0.95}, "net_spin_moment_μB_per_formula_unit": 1.98}, "without_it_on_the_same_k_points": {"sizes_of_spin_moments_μB": {"Ce": 0.96}, "net_spin_moment_μB_per_formula_unit": 2.0}, "list_of_orders_from_another_structure_or_filling": [{"order": "spins opposed in none of the Ce–Ce pairs at 4.03 Å, all at 5.10 Å, none at 5.70 Å and all at 8.14 Å", "energy_meV_per_magnetic_atom": 0.0}, {"order": "parallel spins", "energy_meV_per_magnetic_atom": 0}, {"order": "spins opposed in half of the Ce–Ce pairs at 4.03 Å, half at 5.10 Å, all at 5.70 Å and none at 8.14 Å", "energy_meV_per_magnetic_atom": 0.2}, {"order": "spins opposed in half of the Ce–Ce pairs at 4.03 Å, half at 5.10 Å, all at 5.70 Å and all at 8.14 Å", "energy_meV_per_magnetic_atom": 0.2}]}, "ground_state": {"method": "r²SCAN", "program": "dft", "energy_above_hull_meV_per_atom": 21}, "notes_on_the_results": {"notes": ["By their coarse meshes of k-points, the list's energies can be several meV off.", "The runs in the list of orders had another structure, spin state or filling of the orbitals than the ground state, so their energies don't measure the coupling of its spins.", "The magnetic order is undecided, since the lowest states are too close to rank with confidence. One of them has opposed spins and no net moment, and the values are for another. The pairs that Se bridges at over 140° are Ce–Se–Ce at 5.70 Å (142°).", "No state is clearly lower than this one, of those found from 23 collinear starts. The list's distances and energies, per Ce, are from rougher runs with fewer k-points, on one structure close to the final one. With the two compared states relaxed and with the full k-points, the best other state (spins opposed in all of the pairs at 4.03 Å, half at 5.10 Å, none at 5.70 Å and none at 8.14 Å) lies 0.5 meV per Ce higher. The gap depends on the order: in r²SCAN and on the same k-points, another state, with opposed spins and no net moment, has a gap that is 0.21 eV wider. The list leaves out further states, from +1.1 up.", "Parallel spins gain 207 meV per Ce on leaving the crystal's symmetry, under which the electrons share a degenerate level's orbitals equally. That comes from filling some of those orbitals rather than others, together with the distortion, and mostly from the filling if the atoms hardly move.", "Spin–orbit coupling, which the search of orders leaves out, splits an f shell's levels by itself, so the real crystal may gain nothing by distorting."]}}